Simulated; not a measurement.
{"formula": "Mg15ZnO16", "space_group": "P4/mmm", "property": "band gap under pressure", "method": {"name": "r²SCAN, from cells of slightly less and more volume with the shape and atoms relaxed, at 0 K", "program": "dft", "known_error": "In our tests of r²SCAN on nine mostly stiff crystals without moments, the gap's dE/d ln V was on average 1.0 eV from the measured one and its dE/dP 7 meV per GPa, though a soft crystal's error per GPa can be many times that."}, "notes": ["The remaining notes are on the crystal's structure and ground state.", "The gap in r²SCAN is typically 20 to 30% too narrow, by our tests."], "structure": {"cell": {"a": 5.952, "c": 8.418}, "sites": [["Mg", "1a", 0, 0, 0], ["Mg", "1b", 0, 0, 0.5], ["Mg", "1c", 0.5, 0.5, 0], ["Mg", "2e", 0, 0.5, 0.5], ["Mg", "2f", 0, 0.5, 0], ["Mg", "8r", 0.25, 0.25, 0.2501], ["Zn", "1d", 0.5, 0.5, 0.5], ["O", "2g", 0, 0, 0.2497], ["O", "2h", 0.5, 0.5, 0.2471], ["O", "4i", 0, 0.5, 0.2504], ["O", "4j", 0.2499, 0.2499, 0], ["O", "4k", 0.2474, 0.2474, 0.5]], "relaxed_in": "r²SCAN", "starting_structure": "a guess, made by putting other elements into another crystal's structure, and relaxing or resizing it with learned potentials"}, "values": {"gap_slope_with_pressure_meV_per_GPa": 49.1, "gap_slope_with_log_volume_eV": -8.27, "least_direct_gap_slope_with_log_volume_eV": null, "hydrostatic_bulk_modulus_GPa": 168}, "ground_state": {"method": "r²SCAN", "program": "dft", "energy_above_hull_meV_per_atom": 6, "band_gap_eV": 5.03, "magnetic_order": "none"}, "notes_on_the_results": {"notes": ["With 2% less and more volume (steps of 0.02 in ln V), and the shape and atoms relaxed, the pressure changes by +3.50 and −3.23 GPa, which is a bulk modulus of 168 GPa. Each 1% of volume changes a by 0.33% and c by 0.33%.", "The r²SCAN gap changes by +167 meV when squeezed and by −164 meV when stretched, so dE/d ln V is −8.27 eV and dE/dP is 49.1 meV per GPa.", "The least direct gap is given no slope, since the cell folds the bands of a smaller one."]}, "run_times": {"this_property": ["r²SCAN relaxation in a fixed cell, 5 runs (32 atoms, 150 k-points): from 12 s (1 step) to 46 s (5 steps) on 16 vCPUs (AMD EPYC), summing to 1.8 min.", "r²SCAN single point with band energies, 3 runs (32 atoms, 36 k-points): from 10 s (bands at 15 k-points) to 16 s (bands at 16 k-points) on 4 vCPUs (AMD EPYC), summing to 37 s.", "Together these used 31 vCPU-minutes."]}}